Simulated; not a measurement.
{"formula": "W2Ga5", "space_group": "P4/mbm", "property": "surface energy and work function", "of": {"face": "(1 0 0)", "terminations": ["Ga, with Ga at 0.53 Å and Ga at 1.06 Å beneath it as cut", "W, with Ga at 0.18 Å beneath it as cut"]}, "method": {"name": "r²SCAN on a slab", "program": "dft", "known_error": "In our r²SCAN tests, work functions were 0.2 eV too low on average and up to 0.7 (37 faces of 16 crystals), and five elements' mean surface energies within 21% of measurement; compounds' are untested."}, "notes": ["The surface stress is rough: in our test on one face of a metal, it went from 0.8 to 1.9 N/m with the mesh and the thickness.", "The cut breaks 24.4 W–Ga (2.67 to 2.77 Å) and 16.3 Ga–Ga (2.67 to 3.11 Å) bonds per nm², for the two new faces together.", "The slab's two sides differ, so its energy and stress are their means, and any pair of numbers is in the order of the terminations.", "The slab is bare and stoichiometric. A learned potential (PET-OMat) chose its cut and starting positions, from which r²SCAN relaxed it, with its middle held. A reconstruction may have been missed, and no other thickness was tried.", "The values leave out spin–orbit coupling."], "structure": {"cell": {"a": 9.075, "c": 2.706}, "sites": [["W", "4g", 0.1794, 0.6794, 0], ["Ga", "2c", 0, 0.5, 0.5], ["Ga", "8j", 0.0583, 0.1993, 0.5]], "relaxed_in": "r²SCAN", "starting_structure": "a calculated one from the Materials Project", "slab": {"atoms": 28, "thickness_A": 18.1, "surface_cell": {"a": 2.71, "b": 9.07, "gamma": 90.0}}}, "values": {"mean_surface_energy_J_per_m2": 1.43, "work_function_eV": [5.03, 4.73], "mean_tensile_surface_stress_averaged_over_directions_N_per_m": 3.4, "outer_atoms_move_out_from_slab_middle_A": [{"Ga": 0.08}, {"W": -0.21}]}, "ground_state": {"method": "r²SCAN", "program": "dft", "energy_above_hull_meV_per_atom": 125, "magnetic_order": "none"}, "notes_on_the_results": {"notes": ["Another cut of this face gives 1.45 J/m², as the mean of its two sides.", "Another cut of this face gives 1.45 J/m²."]}, "run_times": {"this_property": ["The learned potential PET-OMat, first guess at the structure, which DFT may not use (14 atoms): 7 s on 4 vCPUs (AMD EPYC).", "The learned potential PET-OMat, screening and relaxations of candidate slabs, 4 runs (at most 112 atoms): from 62 s (1 face) to 4.8 min (9 faces) on 16 vCPUs (AMD EPYC), summing to 9.2 min.", "r²SCAN relaxation in a fixed cell, 7 runs (cell with vacuum): from 21 s (28 atoms, 42 k-points, 7 steps) to 3.0 min (56 atoms, 28 k-points, 7 steps) on 16 vCPUs (AMD EPYC), summing to 12 min.", "r²SCAN single point, 11 runs: from 18 s (14 atoms, 960 k-points) to 3.0 min (70 atoms, 36 k-points, cell with vacuum) on 16 vCPUs (AMD EPYC), summing to 12 min.", "Together these used 8.8 vCPU-hours.", "These runs were for 7 cuts of its faces together."]}}